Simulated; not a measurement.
{"material": "amorphous LaAlO₃", "defect": "interstitial Au", "method": "These results are calculated by density functional theory, in the hybrid HSE06 unless a key names another functional. The film is modelled by 6 periodic cells, with no surface, which were chosen from 8 for a low energy and a wide gap. First the learned potential PET-MAD-S 1.6 quenched them from the melt at about 60 K/ps, with springs to keep hot anions from pairing. r²SCAN then aged each by keeping whichever of over 100 local disturbances lowered it, and r²SCAN+rVV10 relaxed it to zero stress. Plain r²SCAN then relaxed its atoms once more. Each site is a random hollow of a cell. The film only relaxes about the defect, and isn't melted or annealed with it, so an impurity that was there during growth may be bonded otherwise. The search can move the defect by a bond or more, and to another place at each charge. Our plane-wave PAW DFT code relaxed each charge at fixed volume and spin, first in r²SCAN (500 eV) from distorted starts and from the neighbouring charges' structures, and then in HSE06 (450 eV) from the best of those, and at some sites also from the bond that two holes make in the cell with nothing added, at the k-point (¼, ¼, ¼), with Γ too for the band edges. Spin–orbit coupling and zero-point motion are left out. Charged cells have Kumagai and Oba's correction, and vertical levels that of Gake et al., both in our own code, with the film's dielectric constants from perturbation theory in r²SCAN, at Γ in one to three of its cells. A carrier that is trapped away from the defect gets a point charge of its own, even in a neutral cell. Where such a neutral has one pair and no spin, the defect's point charge is shifted by the dipole of the ions' moves. With a distant carrier the correction is rough, and can be off by more than the error stated below.", "known_error": "In our tests, mostly on vacancies, H and main-group guests in oxides and nitrides, a site's thermodynamic level in HSE06 moved by 0.05 eV in VASP at the same structures (root mean square), by 0.2 in a cell four times as large, and by 0.2 with 60% more starts, which moved a mean of six sites by 0.1. Most hardly moved, and a few by 1 eV or more. Those starts moved HSE06's vertical levels by 0.4 eV, and formation energies in both HSE06 and r²SCAN by 0.2, apart from two sites in Si₃N₄. Where we compared them, HSE06's gaps of such cells lay from about 1.5 eV under measured ones (SiO₂ and AlN) to about 1 over (Nb₂O₅), so whether a level near an edge is in a real film's gap isn't settled.", "check_against_measurements": "In HSE06, eleven vertical levels in amorphous oxides were 0.9 eV from measured absorption, photoemission and detrapping energies (root mean square), which misses our bar of 0.6, though an absorption also has the attraction that these leave out. The error in a change was 1.2 eV, against 2.1 for predicting none. HSE06's thermodynamic levels in two silicate glasses failed against redox potentials in melts: under 80% of pairs were in order, and changes were worse than predicting none. A melt compensates each charge and these cells don't, and the errors follow the defect's charge, by about 1 eV for each unit.", "definitions": "A level is the Fermi level at which two relaxed charges are equal in energy, whatever barrier lies between them. A vertical level keeps the atoms of its first charge, and has no attraction between electron and hole. Each method's edges are its own highest filled and lowest empty levels of the same cell with nothing added. They can be tail states, and they and the film's own traps can lie on the miscoordinated atoms that a fast quench leaves. U is the level at which a charge gains an electron less that at which it loses one. It is given only at sites where every carrier is on or beside the defect, and the spin on the Au changes in both steps with no bond between anions made or broken, so its mean needn't be the difference of the mean levels. A carrier counts as spread if under about half of it lies in a sphere of 15 atoms' volume. So small a cell can't hold a shallow, hydrogen-like state. A state with no unpaired electron is spin-restricted. Each method has its own state of each charge, which is the lowest that it found before any correction, except that one with a spread carrier has to be 0.7 eV lower to count, and one with a carrier trapped elsewhere 0.5 eV. Charges that weren't tried can be lower, as the film itself can trap further carriers. A bond is any contact within 0.45 Å of the covalent radii's sum that no third atom bridges at over 80°. But two cations, or two anions, that have two N or O neighbours in common count as bonded only if they share a filled orbital near the gap. Formation energies have the Fermi level at the method's own valence edge, and exchange atoms with fcc Au. They leave out what the glass itself gained, where undoing the defect shows a gain. If the Au held all the change, its formal valence would be the charge.", "charges_tried": ["+3", "+2", "+1", "0", "−1"], "sites": 6, "levels": [{"charges": "+3/+2", "above_valence_edge_in_hse06_ev": {"mean": 1.3, "standard_deviation": 0.27, "sites": 6}, "below_conduction_edge_in_hse06_ev": {"mean": 3.97, "standard_deviation": 0.27, "sites": 6}, "above_valence_edge_by_site_in_hse06_ev": [1.05, 1.56, 1.67, 1.0, 1.24, 1.26], "above_valence_edge_where_all_carriers_are_on_or_beside_the_defect_in_hse06_ev": {"mean": 1.1, "standard_deviation": 0.13, "sites": 3}, "above_valence_edge_in_r2scan_ev": {"mean": 0.31, "standard_deviation": 0.27, "sites": 6}, "notes_on_hse06": ["At 3 of the 6 sites a carrier lies mainly on the film's atoms beyond the defect's first neighbours at charge +3, in a trap that the film has anyway or that the defect made."]}, {"charges": "+2/+1", "above_valence_edge_in_hse06_ev": {"mean": 0.79, "standard_deviation": 0.17, "sites": 6}, "below_conduction_edge_in_hse06_ev": {"mean": 4.48, "standard_deviation": 0.23, "sites": 6}, "above_valence_edge_by_site_in_hse06_ev": [0.96, 0.76, 0.54, 0.68, 0.97, 0.81], "above_valence_edge_in_r2scan_ev": {"mean": 0.17, "standard_deviation": 0.16, "sites": 6}}, {"charges": "+1/0", "above_valence_edge_in_hse06_ev": {"mean": 3.5, "standard_deviation": 0.24, "sites": 6}, "below_conduction_edge_in_hse06_ev": {"mean": 1.77, "standard_deviation": 0.21, "sites": 6}, "above_valence_edge_by_site_in_hse06_ev": [3.61, 3.18, 3.56, 3.85, 3.51, 3.29], "above_valence_edge_in_r2scan_ev": {"mean": 2.59, "standard_deviation": 0.26, "sites": 6}}, {"charges": "0/−1", "above_valence_edge_in_hse06_ev": {"mean": 2.61, "standard_deviation": 0.19, "sites": 6}, "below_conduction_edge_in_hse06_ev": {"mean": 2.65, "standard_deviation": 0.17, "sites": 6}, "above_valence_edge_by_site_in_hse06_ev": [2.7, 2.43, 2.91, 2.69, 2.39, 2.56], "above_valence_edge_in_r2scan_ev": {"mean": 1.77, "standard_deviation": 0.17, "sites": 6}}, {"charges": "+3/+1", "above_valence_edge_in_hse06_ev": {"mean": 1.04, "standard_deviation": 0.12, "sites": 6}, "below_conduction_edge_in_hse06_ev": {"mean": 4.22, "standard_deviation": 0.16, "sites": 6}, "above_valence_edge_by_site_in_hse06_ev": [1.0, 1.16, 1.11, 0.84, 1.11, 1.04], "above_valence_edge_where_all_carriers_are_on_or_beside_the_defect_in_hse06_ev": {"mean": 0.98, "standard_deviation": 0.14, "sites": 3}, "above_valence_edge_in_r2scan_ev": {"mean": 0.24, "standard_deviation": 0.15, "sites": 6}, "notes_on_hse06": ["At 3 of the 6 sites a carrier lies mainly on the film's atoms beyond the defect's first neighbours at charge +3, in a trap that the film has anyway or that the defect made."]}, {"charges": "+1/−1", "above_valence_edge_in_hse06_ev": {"mean": 3.06, "standard_deviation": 0.19, "sites": 6}, "below_conduction_edge_in_hse06_ev": {"mean": 2.21, "standard_deviation": 0.16, "sites": 6}, "above_valence_edge_by_site_in_hse06_ev": [3.16, 2.81, 3.24, 3.27, 2.95, 2.92], "above_valence_edge_in_r2scan_ev": {"mean": 2.18, "standard_deviation": 0.17, "sites": 6}}], "vertical_levels": [{"from_charge": "+3", "to_charge": "+2", "above_valence_edge_in_hse06_ev": {"mean": 3.44, "standard_deviation": 0.85, "sites": 3}, "below_conduction_edge_in_hse06_ev": {"mean": 1.82, "standard_deviation": 0.77, "sites": 3}, "above_valence_edge_by_site_in_hse06_ev": [2.68, null, null, 4.36, 3.28, null], "notes_on_hse06": ["At 3 of the 6 sites there is no value, as a carrier lay away from the defect, the orbital nearest the gap wasn't the defect's, the changed state wasn't found on it, or a calculation failed. Any mean leaves such sites out."]}, {"from_charge": "+2", "to_charge": "+3", "above_valence_edge_in_hse06_ev": {"mean": -0.46, "standard_deviation": 0.22, "sites": 3}, "below_conduction_edge_in_hse06_ev": {"mean": 5.66, "standard_deviation": 0.21, "sites": 3}, "above_valence_edge_by_site_in_hse06_ev": [-0.34, null, null, null, -0.33, -0.71], "notes_on_hse06": ["At 3 of the 6 sites it lies within the valence band.", "At 3 of the 6 sites there is no value, as a carrier lay away from the defect, the orbital nearest the gap wasn't the defect's, the changed state wasn't found on it, or a calculation failed. Any mean leaves such sites out."]}, {"from_charge": "+2", "to_charge": "+1", "above_valence_edge_in_hse06_ev": {"mean": 2.33, "standard_deviation": 0.33, "sites": 6}, "below_conduction_edge_in_hse06_ev": {"mean": 2.94, "standard_deviation": 0.38, "sites": 6}, "above_valence_edge_by_site_in_hse06_ev": [2.81, 2.15, 2.0, 2.12, 2.67, 2.23]}, {"from_charge": "+1", "to_charge": "+2", "above_valence_edge_in_hse06_ev": {"mean": -0.31, "standard_deviation": 0.07, "sites": 4}, "below_conduction_edge_in_hse06_ev": {"mean": 5.56, "standard_deviation": 0.12, "sites": 4}, "above_valence_edge_by_site_in_hse06_ev": [null, -0.35, -0.34, null, -0.33, -0.21], "notes_on_hse06": ["At 2 of the 6 sites there is no value, as a carrier lay away from the defect, the orbital nearest the gap wasn't the defect's, the changed state wasn't found on it, or a calculation failed. Any mean leaves such sites out.", "At 4 of the 6 sites it lies within the valence band."]}, {"from_charge": "+1", "to_charge": "0", "above_valence_edge_in_hse06_ev": {"mean": 5.18, "standard_deviation": 0.31, "sites": 2}, "below_conduction_edge_in_hse06_ev": {"mean": 0.15, "standard_deviation": 0.25, "sites": 2}, "above_valence_edge_by_site_in_hse06_ev": [null, 4.96, null, 5.4, null, null], "notes_on_hse06": ["At 4 of the 6 sites there is no value, as a carrier lay away from the defect, the orbital nearest the gap wasn't the defect's, the changed state wasn't found on it, or a calculation failed. Any mean leaves such sites out.", "At 1 of the 6 sites it lies within the conduction band."]}, {"from_charge": "0", "to_charge": "+1", "above_valence_edge_in_hse06_ev": {"mean": 1.7, "standard_deviation": 0.22, "sites": 6}, "below_conduction_edge_in_hse06_ev": {"mean": 3.57, "standard_deviation": 0.22, "sites": 6}, "above_valence_edge_by_site_in_hse06_ev": [1.85, 1.74, 1.83, 1.63, 1.83, 1.29]}, {"from_charge": "0", "to_charge": "−1", "above_valence_edge_in_hse06_ev": {"mean": 4.13, "standard_deviation": 0.16, "sites": 6}, "below_conduction_edge_in_hse06_ev": {"mean": 1.14, "standard_deviation": 0.14, "sites": 6}, "above_valence_edge_by_site_in_hse06_ev": [4.17, 3.96, 4.27, 4.31, 4.18, 3.9]}, {"from_charge": "−1", "to_charge": "0", "above_valence_edge_in_hse06_ev": {"mean": 1.32, "standard_deviation": 0.21, "sites": 6}, "below_conduction_edge_in_hse06_ev": {"mean": 3.95, "standard_deviation": 0.19, "sites": 6}, "above_valence_edge_by_site_in_hse06_ev": [1.41, 1.16, 1.63, 1.33, 1.03, 1.36]}], "u_by_charge_in_hse06_ev": {"+2": {"mean": -0.18, "standard_deviation": 0.13, "sites": 2}, "+1": {"mean": 2.71, "standard_deviation": 0.31, "sites": 6}, "0": {"mean": -0.89, "standard_deviation": 0.21, "sites": 6}}, "states_in_hse06": [{"charge": "+3", "sites_by_where_its_carriers_lie": {"on or beside the defect": 3, "some trapped elsewhere in the film": 3}, "sites_where_it_is_the_lowest_of_the_charges_tried_somewhere_in_the_gap": 6, "sites_by_unpaired_electrons": {"0": 6}, "sites_with_a_new_bond_between_anions": {"O–O": 4}, "the_guests_spin_and_bonds_are_of": "the 3 of these sites with no carrier elsewhere", "bonds_of_the_added_Au": {"O": {"mean_number": 3.3, "mean_length_angstrom": 2.03}, "La": {"mean_number": 1.0, "mean_length_angstrom": 2.99}}, "formation_energy_in_r2scan_ev": {"mean": 0.74, "standard_deviation": 0.4, "sites": 6}}, {"charge": "+2", "sites_by_where_its_carriers_lie": {"on or beside the defect": 6}, "sites_where_it_is_the_lowest_of_the_charges_tried_somewhere_in_the_gap": 0, "sites_by_unpaired_electrons": {"1": 6}, "sites_by_element_with_most_spin": {"Au": 6}, "spin_on_the_added_Au_where_the_state_has_unpaired_electrons": {"mean": 0.46, "standard_deviation": 0.04, "sites": 6}, "bonds_of_the_added_Au": {"O": {"mean_number": 3.2, "mean_length_angstrom": 2.14}, "La": {"mean_number": 0.2, "mean_length_angstrom": 2.89}}, "formation_energy_in_r2scan_ev": {"mean": 1.06, "standard_deviation": 0.53, "sites": 6}}, {"charge": "+1", "sites_by_where_its_carriers_lie": {"on or beside the defect": 6}, "sites_where_it_is_the_lowest_of_the_charges_tried_somewhere_in_the_gap": 6, "sites_by_unpaired_electrons": {"0": 6}, "bonds_of_the_added_Au": {"O": {"mean_number": 2.0, "mean_length_angstrom": 2.05}, "La": {"mean_number": 1.0, "mean_length_angstrom": 2.94}, "Al": {"mean_number": 0.2, "mean_length_angstrom": 3.0}}, "formation_energy_in_r2scan_ev": {"mean": 1.23, "standard_deviation": 0.43, "sites": 6}}, {"charge": "0", "sites_by_where_its_carriers_lie": {"on or beside the defect": 6}, "sites_where_it_is_the_lowest_of_the_charges_tried_somewhere_in_the_gap": 0, "sites_by_unpaired_electrons": {"1": 6}, "sites_by_element_with_most_spin": {"Au": 6}, "spin_on_the_added_Au_where_the_state_has_unpaired_electrons": {"mean": 0.42, "standard_deviation": 0.04, "sites": 6}, "bonds_of_the_added_Au": {"La": {"mean_number": 2.2, "mean_length_angstrom": 3.02}, "Al": {"mean_number": 1.3, "mean_length_angstrom": 2.76}, "O": {"mean_number": 1.2, "mean_length_angstrom": 2.26}}, "formation_energy_in_r2scan_ev": {"mean": 3.82, "standard_deviation": 0.47, "sites": 6}}, {"charge": "−1", "sites_by_where_its_carriers_lie": {"on or beside the defect": 6}, "sites_where_it_is_the_lowest_of_the_charges_tried_somewhere_in_the_gap": 6, "sites_by_unpaired_electrons": {"0": 6}, "bonds_of_the_added_Au": {"La": {"mean_number": 2.8, "mean_length_angstrom": 3.01}, "Al": {"mean_number": 2.3, "mean_length_angstrom": 2.7}, "O": {"mean_number": 0.3, "mean_length_angstrom": 2.45}}, "formation_energy_in_r2scan_ev": {"mean": 5.59, "standard_deviation": 0.6, "sites": 6}}], "film": {"cells": 6, "atoms_in_a_cell": {"Al": 21, "La": 21, "O": 63}, "atoms_of_all_its_cells_by_number_of_bonds_in_r2scan": {"Al": {"4": 109, "5": 17}, "La": {"5": 3, "6": 33, "7": 62, "8": 23, "9": 5}, "O": {"3": 127, "4": 239, "5": 12}}, "density_in_r2scan_rvv10_g_per_cm3": 4.96, "static_dielectric_constant_in_r2scan": 16.1, "electronic_dielectric_constant_in_r2scan": 3.51, "gap_in_hse06_ev": 5.27, "gap_in_r2scan_ev": 4.18, "cells_found_to_trap_one_hole_stably_with_nothing_added_in_hse06": "6 of 6", "level_of_that_hole_above_valence_edge_in_hse06_ev": {"mean": 0.91, "standard_deviation": 0.12, "sites": 6}, "cells_found_to_trap_one_electron_stably_with_nothing_added_in_hse06": "6 of 6", "level_of_that_electron_above_valence_edge_in_hse06_ev": {"mean": 4.81, "standard_deviation": 0.15, "sites": 6}}, "run_times": ["a batch of r²SCAN relaxations in our DFT code, 219 runs (105 to 106 atoms): 17 to 873 s each on 16 vCPUs (AMD EPYC, Intel Xeon).", "a batch of r²SCAN single points in our DFT code, 6 runs (105 atoms): 11 to 14 s each on 16 vCPUs (AMD EPYC).", "a batch of HSE06 relaxations in our DFT code, 55 runs (105 to 106 atoms): 74 to 1,551 s each on 16 vCPUs (AMD EPYC, Intel Xeon).", "a batch of HSE06 single points in our DFT code, 12 runs (105 to 106 atoms): 31 to 1,239 s each on 16 vCPUs (AMD EPYC).", "a further r²SCAN relaxation in our DFT code, 4 runs (106 atoms): 131 to 183 s each on 8 vCPUs (Intel Xeon).", "a further HSE06 relaxation in our DFT code, 4 runs (106 atoms): 123 to 455 s each on 16 vCPUs (AMD EPYC, Intel Xeon).", "a further r²SCAN relaxation in our DFT code, 5 runs (106 atoms): 396 to 456 s each on 4 vCPUs (Intel Xeon).", "a further r²SCAN relaxation in our DFT code (106 atoms): 21 s on 16 vCPUs (Intel Xeon)."]}